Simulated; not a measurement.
{"formula": "RbUS4", "space_group": "C2/c", "property": "relaxed structure and formation energy", "method": {"name": "r²SCAN+rVV10", "program": "dft", "known_error": "On compounds of Pa to Cm in our tests, with or without rVV10, it missed over 50 measured formation enthalpies by 0.07 to 0.08 eV per atom and 147 volumes by 2.2% on average. Its competing phases and elements may have used any of our builds. Put on one zero, their energies agreed within 0.13 meV per atom in nine of ten, but about one magnetic run in fifty ended in another state."}, "notes": ["The values with spin–orbit coupling rest on a further run, with no atom moved and the spins started along c. All the others leave it out. With Pa to Cm we haven't tested the coupling's effect on the formation energy against measurement, and it can differ much between functionals and between programs.", "The hull is built from a list of measured and predicted phases of these elements, in the same method. Most of those were relaxed by a learned potential and then loosely by DFT, which in a few left the potential's cell as it was.", "In our tests the cohesive energies of Th to Cm missed by up to 1 eV per atom.", "A label such as S1 counts that element's sites, in the structure's order.", "The formation energy is relative to bcc Rb, α-U and orthorhombic S₈.", "Our list of phases has no other structure of this formula, so none was compared.", "A partly filled 5f shell has several states in r²SCAN, and a calculation can end in one that is up to 0.1 eV per atom above the lowest, with another gap and another ranking of the magnetic orders.", "The moments on uranium are the spins alone, without the orbital moment, which opposes the spin and is usually as large or larger. The real moments on uranium, and their order, may be quite different, or they may vanish.", "Uranium has no stable isotope, so this crystal is radioactive.", "With spin–orbit coupling a gap in r²SCAN+rVV10 is usually too narrow, so it needn't be nearer the real one than the gap without.", "r²SCAN+rVV10 can choose the wrong magnetic order, or give one to a crystal that really has none."], "caution": "Some of these results are doubtful; see the notes after them.", "structure": {"cell": {"a": 9.692, "b": 10.573, "c": 7.105, "beta": 106.2}, "sites": [["Rb", "4e", 0, 0.1436, 0.25], ["U", "4e", 0, 0.5848, 0.25], ["S", "8f", 0.1043, 0.185, 0.8421], ["S", "8f", 0.1498, 0.4212, 0.4947]], "relaxed_in": "r²SCAN+rVV10", "before_relaxation": {"source": "a calculated one from the Alexandria database", "space_group": "C2/c", "cell": {"a": 8.228, "b": 14.043, "c": 7.293, "beta": 90.03}, "sites": [["Rb", "4e", 0, 0.143, 0.25], ["U", "4e", 0, 0.5516, 0.25], ["S", "8f", 0.0895, 0.2768, 0.85], ["S", "8f", 0.2063, 0.4841, 0.4887]]}}, "values": {"formation_energy_eV_per_atom": -1.261, "energy_above_hull_meV_per_atom": 101, "cohesive_energy_eV_per_atom": 4.45, "band_gap_eV": 1.06, "gap_is_direct": false, "least_direct_gap_eV": 1.12, "density_g_per_cm3": 4.29, "volume_Å3_per_atom": 29.13, "magnetic_order": "antiferromagnetic", "kind_of_order_is_decided_in_this_method": true, "net_moment_μB_per_formula_unit": 0.0, "formation_energy_with_spin_orbit_eV_per_atom": -1.278, "band_gap_with_spin_orbit_eV": 0.85, "dimensions_of_bonding": 3, "is_polar": false, "nearest_neighbours_Å": {"S–S": 2.08, "U–S": 2.59, "Rb–S": 3.35}, "neighbours": {"Rb": "8 S at 3.35 to 3.63 Å [2 more S at 4.07 Å]", "U": "6 S (2 at 2.59, 2 at 2.62 and 2 at 2.65 Å)", "S1": "1 S at 2.08 Å, 1 U at 2.65 Å and 2 Rb at 3.35 and 3.63 Å", "S2": "2 U at 2.59 and 2.62 Å (100° apart) and 2 Rb at 3.44 and 3.51 Å"}, "shortest_distances_of_other_pairs_Å": {"U–U": 3.98}, "lowest_mixture_of_other_formulas": [{"formula": "RbUS3", "space_group": "Pm-3m", "share_of_atoms": 0.833, "formation_energy_eV_per_atom": -1.635, "structure_is_from": "Alexandria"}, {"formula": "S", "share_of_atoms": 0.167}], "energy_above_that_mixture_meV_per_atom": 101}, "notes_on_the_results": {"notes": ["DFT reaches this structure both by itself and after a learned potential has taken the relaxation's first steps. No distortion of lower symmetry was looked for, except any that an order of spins or orbitals brings, so the crystal may be unstable against one.", "The crystal's relaxation moved far from the starting structure.", "Through its 6 S, U shares edges with 2 U. That count leaves out Rb.", "The band gap is indirect, from a point near k = (0.74, 0, 0.28) to Γ. The least direct gap lies at a point near k = (0.21, 0.08, −0.23). r²SCAN puts the filled 5f levels of uranium too high and the empty ones too low, so the real gap may be much wider than r²SCAN's. Here k is in the reciprocal axes of the conventional cell."]}, "run_times": {"relaxation_and_ground_state": ["The learned potential PET-OMat, first guess at the structure, which DFT may not use (12 atoms): 12 s on 4 vCPUs (AMD EPYC).", "r²SCAN+rVV10 single point, 44 runs (spin-polarised): from 4 s (12 atoms, 48 k-points, light settings) to 57 s (12 atoms, 128 k-points) on 16 vCPUs, summing to 9.1 min.", "r²SCAN+rVV10 single point, 9 runs (12 atoms, light settings): from 6 s (40 k-points) to 12 s (36 k-points, spin-polarised) on 4 vCPUs (AMD EPYC), summing to 85 s.", "r²SCAN+rVV10 relaxation, 6 runs (spin-polarised): from 26 s (12 atoms, 30 k-points, 2 steps) to 27 min (12 atoms, 48 k-points, 26 steps) on 16 vCPUs, summing to 36 min.", "r²SCAN+rVV10 relaxation (24 atoms, 32 k-points, spin-polarised, 26 steps): 24 min on 32 vCPUs (AMD EPYC).", "r²SCAN+rVV10 relaxation, with its SCF unconverged (24 atoms, 32 k-points, spin-polarised): 2.1 min on 16 vCPUs (AMD EPYC).", "r²SCAN+rVV10 single point with band energies, 4 runs (12 atoms, spin-polarised): from 9 s (18 k-points, bands at 14 k-points) to 50 s (128 k-points, bands at 22 k-points) on 16 vCPUs, summing to 2.2 min.", "r²SCAN+rVV10+SOC single point with band energies, 2 runs (12 atoms, 18 k-points): 12 s (with a search for the band edges over many further k-points) and 22 s (bands at 14 k-points) on 16 vCPUs.", "Together these used 26 vCPU-hours."]}}